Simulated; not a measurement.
{"formula": "TlSr3NiO6", "space_group": "C2/c", "property": "refractive index and optical absorption", "method": {"name": "r²SCAN+U by independent particles, moved to HSE06's gap, without excitons, local fields, phonons or spin–orbit coupling", "program": "dft", "known_error": "We have no test on magnets, and in our tests on 54 other crystals with direct gaps over 1.2 eV, it missed the refractive index measured below the gap by 3% on average."}, "notes": ["The onsets share the error of HSE06's gap. In our tests on 44 magnetic insulators of 3d metals, HSE06 missed the measured gap, mostly an edge of absorption, by 0.7 eV on average, and was usually too wide.", "Coordinates of k are in the reciprocal axes of the conventional cell.", "The remaining notes are on the crystal's structure and ground state.", "In our tests on oxides, the gap in r²SCAN with a U missed measured ones by 0.5 eV on average, and was about as often too wide as too narrow.", "r²SCAN+U can choose the wrong magnetic order, or give one to a crystal that really has none."], "caution": "Some of these results are doubtful; see the notes after them.", "values": {"refractive_index_at_long_wavelengths": 2.11, "electronic_permittivity": 4.47, "refractive_index_at_589_nm": 2.22, "refractive_index_at_589_nm_by_polarisation": {"at 10° from c": 2.09, "along b": 2.19, "at 11° from a": 2.37}, "birefringence_at_long_wavelengths": 0.222, "birefringence_at_589_nm": 0.279, "abbe_number": null, "onset_of_direct_absorption_at_1_per_μm_eV": 2.56, "onset_above_band_gap_eV": 0.2, "onset_of_direct_absorption_at_10_per_μm_eV": 3.36, "direct_absorption_at_589_nm_per_μm": 0, "efficiency_of_an_ideal_solar_cell_0.5_μm_thick_by_direct_absorption_percent": 8.8}, "structure": {"cell": {"a": 9.212, "b": 9.59, "c": 6.923, "beta": 90.88}, "sites": [["Tl", "4e", 0, 0.7441, 0.25], ["Sr", "4e", 0, 0.1185, 0.25], ["Sr", "8f", 0.185, 0.4332, 0.3799], ["Ni", "4c", 0.25, 0.25, 0], ["O", "8f", 0.073, 0.348, 0.0546], ["O", "8f", 0.1315, 0.0901, 0.9203], ["O", "8f", 0.2271, 0.3224, 0.7059]], "relaxed_in": "r²SCAN+U (U = 2.4 eV on Ni)", "starting_structure": "a guess, made by putting other elements into another crystal's structure, and relaxing or resizing it with learned potentials"}, "ground_state": {"method": "r²SCAN+U", "program": "dft", "energy_above_hull_meV_per_atom": 0, "magnetic_order": "ferromagnetic", "kind_of_order_is_decided_in_this_method": false}, "notes_on_the_results": {"notes": ["Every transition is moved up by 1.47 eV, which makes the least direct gap 2.53 eV, as in HSE06. The band gap in HSE06 is 2.36 eV, and without phonons nothing is absorbed between the two.", "The transition across r²SCAN+U's least direct gap, at a point near k = (0.22, 0, −0.47), is weak: its Kane energy 2|p|²/m is 0.02 eV, as a mean over polarisations. That is summed over the 2 transitions within about 0.03 eV of the lowest. The first transition at that point whose mean Kane energy is 1 eV or more lies 2.69 eV higher.", "Some polarisation reaches 1 per μm at 2.54 eV, and at 2.64 eV all of them do, a spread of 0.11 eV. The first polarisation lies along b and the last nearly perpendicular to the ab plane, 90° apart.", "Up to 10 eV, the mean ε₂, smoothed by 0.1 eV, has 5 peaks, of which the lowest in energy and the most prominent are 0.52 at 2.7 eV, 5.9 at 5.4 eV, 3.4 at 7.2 eV and 3.4 at 9.2 eV.", "The mean index rises by 0.1686 from 656 to 486 nm, for an Abbe number of 7.2, which doesn't count, since the crystal absorbs at or near those wavelengths.", "Sunlight (AM1.5G) offers 8.0 mA/cm² above the band gap of 2.36 eV, of which a film 500 nm thick on a mirror, with no reflection at its front, absorbs 4.6 by direct transitions. With only the radiative loss of a perfect absorber with that gap, a film's efficiency would be 8.8%. That is as uncertain as the absorption near the edge.", "The shift exceeds the gap that it corrects, so the strength of the absorption near the edge is uncertain. Where that absorption is strong, the index is uncertain too, even at long wavelengths. In a magnet one shift for all transitions is crude, and those within an ion's own shell, which colour many such crystals, are missing. If p, d or f levels of Tl form a band edge, spin–orbit coupling mixes them, which can brighten a weak or forbidden transition, though not one that parity forbids, and can shrink the spread between polarisations.", "The remaining notes are on the crystal's structure and ground state.", "The magnetic order is undecided, since the lowest states are too close to rank with confidence.", "The gap depends on the order: in r²SCAN+U and on the same k-points, another state, with opposed spins and no net moment, has a gap that is 0.08 eV wider."]}, "run_times": {"this_property": ["HSE06 single point with band energies (22 atoms, 30 k-points, bands at 6 k-points, spin-polarised): 1.8 min on 16 vCPUs (Intel Xeon).", "r²SCAN+U single point with independent-particle optics (22 atoms, 128 k-points, 204 bands, k·p interpolation between the k-points, spin-polarised): 3.2 min on 16 vCPUs (Intel Xeon).", "r²SCAN+U single point with independent-particle optics (22 atoms, 128 k-points, 1 k-point for the optics, 69 empty bands, spin-polarised): 2.1 min on 16 vCPUs (Intel Xeon).", "Together these used 1.9 vCPU-hours."]}}